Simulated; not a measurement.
{"formula": "Ca4ZrTi3Ge4O20", "space_group": "P-1", "property": "band gap", "method": {"name": "HSE06, without phonons or spin–orbit coupling, but for the values that name the coupling", "program": "dft"}, "notes": ["Whether the gap is direct is left open, since the calculated cell is nearly 2 copies of a smaller one, whose bands it folds together."], "values": {"band_gap_eV": 4.64, "gap_type": null, "least_direct_gap_eV": null, "band_gap_with_spin_orbit_eV": 4.64}, "structure": {"cell": {"a": 6.667, "b": 8.081, "c": 7.926, "alpha": 68.1, "beta": 85.53, "gamma": 87.7}, "sites": [["Ca", "2i", 0.1543, 0.1894, 0.526], ["Ca", "2i", 0.3625, 0.3132, 0.9561], ["Zr", "1a", 0, 0, 0], ["Ti", "1h", 0.5, 0.5, 0.5], ["Ti", "2i", 0.25, 0.7503, 0.7436], ["Ge", "2i", 0.1278, 0.5531, 0.1946], ["Ge", "2i", 0.3805, 0.9413, 0.3081], ["O", "2i", 0.0275, 0.3483, 0.2132], ["O", "2i", 0.0458, 0.2726, 0.8349], ["O", "2i", 0.147, 0.946, 0.7917], ["O", "2i", 0.1876, 0.8885, 0.4837], ["O", "2i", 0.2376, 0.4981, 0.402], ["O", "2i", 0.2815, 1.0048, 0.0956], ["O", "2i", 0.3087, 0.605, 0.0084], ["O", "2i", 0.366, 0.5581, 0.6897], ["O", "2i", 0.4543, 0.2402, 0.6623], ["O", "2i", 0.4718, 0.1461, 0.3019]], "relaxed_in": "r²SCAN", "starting_structure": "a calculated one from the Materials Project"}, "ground_state": {"method": "r²SCAN", "program": "dft", "energy_above_hull_meV_per_atom": 5, "band_gap_eV": 3.42, "magnetic_order": "none"}, "notes_on_the_results": {"notes": ["Spin–orbit coupling doesn't change the gap in r²SCAN on this structure, and so is taken not to change HSE06's."], "on_the_method": {"known_error": "In our tests on 35 oxides of early transition metals to which it gave over 4 eV, HSE06's gap was always wider than the measured one, mostly an edge of absorption, by 1.0 eV on average."}}, "run_times": {"this_property": ["HSE06 single point with band energies (32 atoms, 18 k-points, bands at 8 k-points): 31 s on 16 vCPUs (AMD EPYC).", "r²SCAN+SOC single point with band energies (32 atoms, 36 k-points, with a search for the band edges over many further k-points): 36 s on 16 vCPUs (AMD EPYC).", "Together these used 18 vCPU-minutes.", "Of these, the runs added for a study of the band edges with spin–orbit coupling (methods run: r²SCAN+SOC) used 9.6 vCPU-minutes.", "A calculation may also rest on runs that weren't added for it."]}}